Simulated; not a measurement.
{"formula": "AgNi2GaF8", "space_group": "Cmmm", "property": "magnetic ordering temperature, exchange couplings and magnons", "method": {"name": "r²SCAN+U (U = 2.4 eV on Ni) fit to collinear orders' energies, with a classical Monte Carlo", "program": "The DFT code and UppASD 6.0.2", "known_error": "On oxides and fluorides with a U it was mostly too low, and came within a quarter of the measured ordering temperature for 7 of 9 in our first test but only 1 of 11 in a second, where it gave 0.1 to 2 times the measured one, and it was far too high for a ferromagnetic iodide."}, "notes": ["These values belong to the calculated collinear order, which may well not be the real one, and another order would have others.", "The couplings are from the energies of collinear orders, with the relaxed crystal held. 19 runs were made, in cells of up to 24 atoms. The k-meshes have 32 to 72 points.", "The model leaves out anisotropy, which can hold a collinear order against a small gain.", "The Curie–Weiss temperature is much rougher than an ordering temperature, and can have the wrong sign where couplings compete.", "A coupling's neighbours are the number of such pairs that an atom of its first site has, on average.", "With the same couplings, quantum spins S would have mean-field and Curie–Weiss temperatures (S + 1)/S times as large as these classical ones.", "With a U the couplings and magnons may still be too strong. Classical spins order too low, which can hide that in the temperature.", "The remaining notes are on the crystal's structure and ground state.", "In our tests on five chlorides and bromides, the gap in r²SCAN with a U was up to 1.5 eV too narrow. We have tested no fluoride, whose gap may be several eV too narrow.", "r²SCAN+U can choose the wrong magnetic order, or give one to a crystal that really has none."], "caution": "Some of these results are doubtful; see the notes after them.", "structure": {"cell": {"a": 6.656, "b": 6.807, "c": 6.489}, "sites": [["Ag", "2a", 0, 0, 0], ["Ni", "4l", 0, 0.5, 0.2528], ["Ga", "2d", 0, 0, 0.5], ["F", "4i", 0, 0.3286, 0], ["F", "4j", 0, 0.2915, 0.5], ["F", "8o", 0.2032, 0, 0.2999]], "relaxed_in": "r²SCAN+U (U = 2.4 eV on Ni)", "starting_structure": "a calculated one from the Alexandria database"}, "values": {"neel_temperature_K": null, "mean_field_temperature_K": null, "curie_weiss_temperature_K": -24, "model_keeps_the_order": false, "magnon_bandwidth_meV": null, "mean_spins_with_what_they_induce_μB": {"Ni": 2.0}, "chief_couplings": [{"pair": "Ni–Ni", "distance_Å": 3.21, "neighbours": 1, "spins": "opposed", "J_meV": -0.47}, {"pair": "Ni–Ni", "distance_Å": 3.28, "neighbours": 1, "spins": "opposed", "J_meV": -3.94}, {"pair": "Ni–Ni", "distance_Å": 4.76, "neighbours": 4, "spins": "parallel", "J_meV": -0.04}, {"pair": "Ni–Ni", "distance_Å": 5.74, "neighbours": 4, "spins": "opposed", "J_meV": -0.23}, {"pair": "Ni–Ni", "distance_Å": 5.78, "neighbours": 4, "spins": "opposed", "J_meV": -0.03}, {"pair": "Ni–Ni", "distance_Å": 6.49, "neighbours": 2, "spins": "parallel", "J_meV": -0.04}, {"pair": "Ni–Ni", "distance_Å": 6.66, "neighbours": 2, "spins": "parallel", "J_meV": -0.29}, {"pair": "Ni–Ni", "distance_Å": 7.39, "neighbours": 2, "spins": "opposed", "J_meV": 0.01}, {"pair": "Ni–Ni", "distance_Å": 7.42, "neighbours": 2, "spins": "opposed", "J_meV": -0.02}]}, "ground_state": {"method": "r²SCAN+U", "program": "dft", "energy_above_hull_meV_per_atom": 85, "magnetic_order": "antiferromagnetic"}, "notes_on_the_results": {"notes": ["They are fitted to E = −Σ J e·e over pairs of unit vectors, so a positive J favours parallel spins. There are 9 couplings, out to 7.4 Å, which take in those of longer bonds. The fit has no separate term for one bond within that reach, at 6.81 Å, so its coupling is either missing or taken in by others. The fit misses the energies by 0.00 meV per spin, where those energies span 5.6 meV per spin. One of the orders lies 0.13 meV per spin below the calculated order.", "All of one atom's couplings add up to: Ni +4.64 meV. In such a sum each counts as positive where it favours this order. In the model, parallel spins lie 5.5 meV per spin above this order, with the structure held.", "Cooled in UppASD, the model ends in a spiral or canted state, 0.21 meV per spin below this order. That gain is 8.3% of the cooled state's energy. In that state the Ni–Ni pairs at 5.74 Å that are opposed in this order have a mean cosine of −0.42, and the Ni–Ni pairs at 6.66 Å that are parallel in this order have a mean cosine of −0.65.", "In a classical Monte Carlo (UppASD) the cooled state orders at 5.0 K, against 20 K in mean field. Since that state isn't the collinear order that was calculated, neither of its temperatures is given as a value."]}, "run_times": {"this_property": ["r²SCAN+U single point, 19 runs (spin-polarised): from 15 s (12 atoms, 72 k-points) to 53 s (24 atoms, 36 k-points) on 4 vCPUs (AMD EPYC), summing to 8.6 min.", "UppASD, classical Heisenberg Monte Carlo temperature scan with the model's ground state (2 spins and 22 couplings per cell, supercells of some thousands of spins): 22 s on 16 vCPUs (AMD EPYC).", "Together these used 40 vCPU-minutes."]}}